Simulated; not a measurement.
{"series": "Wet etching by peracetic acid, as an oxidant, with 3 further water molecules: Si–H, with H or OH on the centre", "what_changes": "the number of OH groups on the centre", "about": "These values are gathered from the members' own records, and the series may have further members that aren't given here. A pair of members is compared in the methods that have both. The methods disagree on it if two put it in opposite orders, each by more than any stated margin, and it's otherwise too close to tell if one is within that margin. Signs are counted likewise. A percentage is null where the mean size is within the margin. Agreement between methods doesn't show that they're right.", "quantities": [{"quantity": "the free-energy barrier at 25 °C, in kJ/mol, as the largest rise from the separate reactants, their complex or an intermediate", "methods_and_checks": ["Each cluster is a free molecule, whose name gives the bond that breaks after a dash, or as atoms 1 and 2 of its SMILES, and one step's rate isn't a film's etch rate. The functionals' values are def2-TZVPD single points by PySCF 2.15.1, in SMD water unless another continuum is named, on B3LYP-D4's structures, which a learned potential proposed, and with B3LYP-D4's vibrations. Any CCSD(T) is Psi4 1.11's DLPNO, with MP2's correction to the basis limit and ωB97M-V's solvation. The separate reactants are the cluster alone, and the etchant with its waters, each at 1 mol/L but for water, which is pure. Every method's barrier is along the path whose top is the lowest found by ωB97M-V, though it may start from a minimum beside that path, and every method's highest free energy is on that same path, which needn't be the lowest by the other methods. These calculations missed their check against measurements. ωB97M-V's barriers are 13 kJ/mol (17%) off on average for molecules in water, and order 49 of 53 clearly different pairs rightly, but its differences are about as far off as the measured ones are large. Against films' etch rates it's 27 kJ/mol (30%) off for Si, Ge and their compounds, and 44 (54%) too low for metals' oxides. It orders only 24 of 35 clear pairs of films rightly, and wrongly makes nitride faster than silica in dilute HF, and Ge slower than Si in H₂O₂.", "In our oxidations by peroxides, ωB97M-V is on average 14 kJ/mol (about 12% of the barrier) above CCSD(T) at 100 highest saddles whose O–O is over 1.7 Å, by up to 49, but on average level with it at 292 shorter ones. So a barrier with a long O–O is probably too high, and its choice between two mechanisms with unlike O–O lengths is unreliable.", "The products' complex is the lowest oxidised form that was found, which may lie further steps beyond the last saddle."], "members": [{"member": "SiH₃–H", "note": "Oxidation in one step.", "ωB97M-V": 136.9, "PBE0-D3(BJ)": 118.4, "r²SCAN-D4": 91.4, "LC-ωPBE-D3(BJ)": 151.7, "CCSD(T)": 135.6, "ωB97M-V in C-PCM": 146.5}, {"member": "SiH₂(OH)–H", "note": "Oxidation in several steps.", "ωB97M-V": 98.2, "PBE0-D3(BJ)": 80.2, "r²SCAN-D4": 53.0, "LC-ωPBE-D3(BJ)": 114.8, "CCSD(T)": 93.0, "ωB97M-V in C-PCM": 104.7}, {"member": "SiH(OH)₂–H", "note": "Oxidation in several steps.", "ωB97M-V": 99.5, "PBE0-D3(BJ)": 78.5, "r²SCAN-D4": 54.9, "LC-ωPBE-D3(BJ)": 113.9, "CCSD(T)": 96.8, "ωB97M-V in C-PCM": 106.3}, {"member": "Si(OH)₃–H", "note": "Oxidation in several steps.", "ωB97M-V": 103.0, "PBE0-D3(BJ)": 82.3, "r²SCAN-D4": 54.3, "LC-ωPBE-D3(BJ)": 121.2, "ωB97M-V in C-PCM": 111.2}], "agreement": {"margin": 4.0, "all methods": {"on_each_member's_sign": {"agree": 4, "disagree": 0}, "on_each_pair's_order": {"agree": 3, "disagree": 0, "too_close_to_tell": 3}}, "PBE0-D3(BJ) against ωB97M-V": {"on_each_member's_sign": {"agree": 4, "disagree": 0}, "on_each_pair's_order": {"agree": 3, "disagree": 0, "too_close_to_tell": 3}, "mean_difference": -19.6, "mean_absolute_difference_as_percent_of_the_mean_size": 17.9, "mean_absolute_difference_in_changes_between_members_as_percent_of_their_mean_size": 9.4}, "r²SCAN-D4 against ωB97M-V": {"on_each_member's_sign": {"agree": 4, "disagree": 0}, "on_each_pair's_order": {"agree": 3, "disagree": 0, "too_close_to_tell": 3}, "mean_difference": -46.0, "mean_absolute_difference_as_percent_of_the_mean_size": 42.0, "mean_absolute_difference_in_changes_between_members_as_percent_of_their_mean_size": 10.5}, "LC-ωPBE-D3(BJ) against ωB97M-V": {"on_each_member's_sign": {"agree": 4, "disagree": 0}, "on_each_pair's_order": {"agree": 4, "disagree": 0, "too_close_to_tell": 2}, "mean_difference": 16.0, "mean_absolute_difference_as_percent_of_the_mean_size": 14.6, "mean_absolute_difference_in_changes_between_members_as_percent_of_their_mean_size": 11.0}, "ωB97M-V in C-PCM against ωB97M-V": {"on_each_member's_sign": {"agree": 4, "disagree": 0}, "on_each_pair's_order": {"agree": 4, "disagree": 0, "too_close_to_tell": 2}, "mean_difference": 7.77, "mean_absolute_difference_as_percent_of_the_mean_size": 7.1, "mean_absolute_difference_in_changes_between_members_as_percent_of_their_mean_size": 8.9}, "CCSD(T) against ωB97M-V": {"on_each_member's_sign": {"agree": 3, "disagree": 0}, "on_each_pair's_order": {"agree": 2, "disagree": 0, "too_close_to_tell": 1}, "mean_difference": -3.07, "mean_absolute_difference_as_percent_of_the_mean_size": 2.7, "mean_absolute_difference_in_changes_between_members_as_percent_of_their_mean_size": 10.1}}}, {"quantity": "the path's highest free energy above the separate reactants at 25 °C, in kJ/mol", "methods_and_checks": ["Each cluster is a free molecule, whose name gives the bond that breaks after a dash, or as atoms 1 and 2 of its SMILES, and one step's rate isn't a film's etch rate. The functionals' values are def2-TZVPD single points by PySCF 2.15.1, in SMD water unless another continuum is named, on B3LYP-D4's structures, which a learned potential proposed, and with B3LYP-D4's vibrations. Any CCSD(T) is Psi4 1.11's DLPNO, with MP2's correction to the basis limit and ωB97M-V's solvation. The separate reactants are the cluster alone, and the etchant with its waters, each at 1 mol/L but for water, which is pure. Every method's barrier is along the path whose top is the lowest found by ωB97M-V, though it may start from a minimum beside that path, and every method's highest free energy is on that same path, which needn't be the lowest by the other methods. These calculations missed their check against measurements. ωB97M-V's barriers are 13 kJ/mol (17%) off on average for molecules in water, and order 49 of 53 clearly different pairs rightly, but its differences are about as far off as the measured ones are large. Against films' etch rates it's 27 kJ/mol (30%) off for Si, Ge and their compounds, and 44 (54%) too low for metals' oxides. It orders only 24 of 35 clear pairs of films rightly, and wrongly makes nitride faster than silica in dilute HF, and Ge slower than Si in H₂O₂.", "In our oxidations by peroxides, ωB97M-V is on average 14 kJ/mol (about 12% of the barrier) above CCSD(T) at 100 highest saddles whose O–O is over 1.7 Å, by up to 49, but on average level with it at 292 shorter ones. So a barrier with a long O–O is probably too high, and its choice between two mechanisms with unlike O–O lengths is unreliable.", "The products' complex is the lowest oxidised form that was found, which may lie further steps beyond the last saddle."], "members": [{"member": "SiH₃–H", "ωB97M-V": 136.9, "PBE0-D3(BJ)": 118.4, "r²SCAN-D4": 91.4, "LC-ωPBE-D3(BJ)": 151.7, "CCSD(T)": 135.6, "ωB97M-V in C-PCM": 146.5}, {"member": "SiH₂(OH)–H", "ωB97M-V": 98.2, "PBE0-D3(BJ)": 80.2, "r²SCAN-D4": 53.0, "LC-ωPBE-D3(BJ)": 114.8, "CCSD(T)": 93.0, "ωB97M-V in C-PCM": 104.7}, {"member": "SiH(OH)₂–H", "ωB97M-V": 99.5, "PBE0-D3(BJ)": 78.5, "r²SCAN-D4": 54.9, "LC-ωPBE-D3(BJ)": 113.9, "CCSD(T)": 96.8, "ωB97M-V in C-PCM": 106.3}, {"member": "Si(OH)₃–H", "ωB97M-V": 103.0, "PBE0-D3(BJ)": 82.3, "r²SCAN-D4": 54.3, "LC-ωPBE-D3(BJ)": 121.2, "ωB97M-V in C-PCM": 111.2}], "agreement": {"margin": 4.0, "all methods": {"on_each_member's_sign": {"agree": 4, "disagree": 0}, "on_each_pair's_order": {"agree": 3, "disagree": 0, "too_close_to_tell": 3}}, "PBE0-D3(BJ) against ωB97M-V": {"on_each_member's_sign": {"agree": 4, "disagree": 0}, "on_each_pair's_order": {"agree": 3, "disagree": 0, "too_close_to_tell": 3}, "mean_difference": -19.6, "mean_absolute_difference_as_percent_of_the_mean_size": 17.9, "mean_absolute_difference_in_changes_between_members_as_percent_of_their_mean_size": 9.4}, "r²SCAN-D4 against ωB97M-V": {"on_each_member's_sign": {"agree": 4, "disagree": 0}, "on_each_pair's_order": {"agree": 3, "disagree": 0, "too_close_to_tell": 3}, "mean_difference": -46.0, "mean_absolute_difference_as_percent_of_the_mean_size": 42.0, "mean_absolute_difference_in_changes_between_members_as_percent_of_their_mean_size": 10.5}, "LC-ωPBE-D3(BJ) against ωB97M-V": {"on_each_member's_sign": {"agree": 4, "disagree": 0}, "on_each_pair's_order": {"agree": 4, "disagree": 0, "too_close_to_tell": 2}, "mean_difference": 16.0, "mean_absolute_difference_as_percent_of_the_mean_size": 14.6, "mean_absolute_difference_in_changes_between_members_as_percent_of_their_mean_size": 11.0}, "ωB97M-V in C-PCM against ωB97M-V": {"on_each_member's_sign": {"agree": 4, "disagree": 0}, "on_each_pair's_order": {"agree": 4, "disagree": 0, "too_close_to_tell": 2}, "mean_difference": 7.77, "mean_absolute_difference_as_percent_of_the_mean_size": 7.1, "mean_absolute_difference_in_changes_between_members_as_percent_of_their_mean_size": 8.9}, "CCSD(T) against ωB97M-V": {"on_each_member's_sign": {"agree": 3, "disagree": 0}, "on_each_pair's_order": {"agree": 2, "disagree": 0, "too_close_to_tell": 1}, "mean_difference": -3.07, "mean_absolute_difference_as_percent_of_the_mean_size": 2.7, "mean_absolute_difference_in_changes_between_members_as_percent_of_their_mean_size": 10.1}}}, {"quantity": "the free energy of the whole reaction with the neutral reagent, between separate molecules with no explicit water at 25 °C, in kJ/mol", "methods_and_checks": ["Each cluster is a free molecule, whose name gives the bond that breaks after a dash, or as atoms 1 and 2 of its SMILES, and one step's rate isn't a film's etch rate. The functionals' values are def2-TZVPD single points by PySCF 2.15.1, in SMD water unless another continuum is named, on B3LYP-D4's structures, which a learned potential proposed, and with B3LYP-D4's vibrations. Any CCSD(T) is Psi4 1.11's DLPNO, with MP2's correction to the basis limit and ωB97M-V's solvation. The separate reactants are the cluster alone, and the etchant with its waters, each at 1 mol/L but for water, which is pure.", "Against eight measured equilibria, ωB97M-V's net reactions are 28 kJ/mol (109%) too favourable for the four in which HF replaces a borate's OH, and 6 (47%) off on average for the rest."], "members": [{"member": "SiH₃–H", "ωB97M-V": -416.0, "PBE0-D3(BJ)": -407.2, "r²SCAN-D4": -402.0, "LC-ωPBE-D3(BJ)": -417.4, "CCSD(T)": -425.6, "ωB97M-V in C-PCM": -411.5}, {"member": "SiH₂(OH)–H", "ωB97M-V": -445.0, "PBE0-D3(BJ)": -436.2, "r²SCAN-D4": -432.1, "LC-ωPBE-D3(BJ)": -446.1, "CCSD(T)": -454.2, "ωB97M-V in C-PCM": -440.5}, {"member": "SiH(OH)₂–H", "ωB97M-V": -452.3, "PBE0-D3(BJ)": -443.6, "r²SCAN-D4": -440.2, "LC-ωPBE-D3(BJ)": -453.4, "CCSD(T)": -461.5, "ωB97M-V in C-PCM": -448.0}, {"member": "Si(OH)₃–H", "ωB97M-V": -449.2, "PBE0-D3(BJ)": -441.1, "r²SCAN-D4": -438.6, "LC-ωPBE-D3(BJ)": -451.0, "CCSD(T)": -458.6, "ωB97M-V in C-PCM": -444.7}], "agreement": {"margin": 4.0, "all methods": {"on_each_member's_sign": {"agree": 4, "disagree": 0}, "on_each_pair's_order": {"agree": 5, "disagree": 0, "too_close_to_tell": 1}}, "PBE0-D3(BJ) against ωB97M-V": {"on_each_member's_sign": {"agree": 4, "disagree": 0}, "on_each_pair's_order": {"agree": 5, "disagree": 0, "too_close_to_tell": 1}, "mean_difference": 8.6, "mean_absolute_difference_as_percent_of_the_mean_size": 2.0, "mean_absolute_difference_in_changes_between_members_as_percent_of_their_mean_size": 1.9}, "r²SCAN-D4 against ωB97M-V": {"on_each_member's_sign": {"agree": 4, "disagree": 0}, "on_each_pair's_order": {"agree": 5, "disagree": 0, "too_close_to_tell": 1}, "mean_difference": 12.4, "mean_absolute_difference_as_percent_of_the_mean_size": 2.8, "mean_absolute_difference_in_changes_between_members_as_percent_of_their_mean_size": 9.7}, "LC-ωPBE-D3(BJ) against ωB97M-V": {"on_each_member's_sign": {"agree": 4, "disagree": 0}, "on_each_pair's_order": {"agree": 5, "disagree": 0, "too_close_to_tell": 1}, "mean_difference": -1.35, "mean_absolute_difference_as_percent_of_the_mean_size": 0.3, "mean_absolute_difference_in_changes_between_members_as_percent_of_their_mean_size": 2.1}, "CCSD(T) against ωB97M-V": {"on_each_member's_sign": {"agree": 4, "disagree": 0}, "on_each_pair's_order": {"agree": 5, "disagree": 0, "too_close_to_tell": 1}, "mean_difference": -9.35, "mean_absolute_difference_as_percent_of_the_mean_size": 2.1, "mean_absolute_difference_in_changes_between_members_as_percent_of_their_mean_size": 1.2}, "ωB97M-V in C-PCM against ωB97M-V": {"on_each_member's_sign": {"agree": 4, "disagree": 0}, "on_each_pair's_order": {"agree": 5, "disagree": 0, "too_close_to_tell": 1}, "mean_difference": 4.45, "mean_absolute_difference_as_percent_of_the_mean_size": 1.0, "mean_absolute_difference_in_changes_between_members_as_percent_of_their_mean_size": 0.5}}}]}